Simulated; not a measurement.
{"formula": "Pd2AlSn4", "space_group": "R-3m", "property": "orbital make-up of the electronic states", "method": {"name": "r²SCAN, with Löwdin's projections of the states", "program": "our DFT code", "known_error": "In our tests on 61 crystals, our DFT code and VASP agreed within 0.05 eV on a centre and 1 point on a share nine times in ten, but another choice of orbitals often changes a share by 10 to 60% of itself, and typically moves a centre by 0.1 eV, or by 0.3 for an early metal's d and 0.7 for a metal's p."}, "notes": ["Our DFT code projects the states on free atoms' orbitals, made orthogonal by Löwdin's method, and our own script averages over energy, so counts and shares are approximate.", "A shell's centre is the mean energy of the middle 80% of its filled states, over all its element's atoms, and its marks are the means around their 10% and 90% points. Its count includes its share of the bonds, so a formally empty shell has one too.", "Energies are from the Fermi level, and states are counted down to −12 eV, or −17 for Al 3p, Sn 5s and Sn 5p. A shell may have gaps between its marks, so its centre is a mean and needn't be a level. Weight in a distant band can pull a mark far out, and the centre too.", "Densities of states are of both spins, and are converged to about 5%, except beside narrow peaks and in dips. Those at the Fermi level are averaged over about 0.1 eV, so beside a steep edge they take in its tail.", "The rest of the states lies in shells that aren't named, such as most elements' outer s, or in no orbital, as between the atoms. Most metals' empty p shells aren't projected on, so their neighbours' counts and shares take in part of that weight.", "These states are calculated without spin–orbit coupling, which would split Sn 5p.", "The remaining notes are on the crystal's structure and ground state.", "r²SCAN puts grey tin, the reference for Sn, about 0.1 eV per atom too far below white tin, the metal (against the real difference in Mehl et al., arXiv:2010.07168). So a metal's formation energy can be about 0.1 eV too high for each Sn atom, as our fit to measured intermetallics also finds, with a wide scatter. That changes its energy above the hull only where elemental Sn is a competing phase."], "structure": {"cell": {"a": 4.483, "c": 26.512}, "sites": [["Pd", "6c", 0, 0, 0.0954], ["Al", "3a", 0, 0, 0], ["Sn", "6c", 0, 0, 0.202], ["Sn", "6c", 0, 0, 0.3855]], "relaxed_in": "r²SCAN", "starting_structure": "a calculated one from the Alexandria database"}, "values": {"filled_shells": {"Pd 4d": {"electrons_per_atom": 9.3, "centre_eV": -3.9, "lower_mark_eV": -5.4, "upper_mark_eV": -2.4}, "Al 3p": {"electrons_per_atom": 2.1, "centre_eV": -4.22, "lower_mark_eV": -8.9, "upper_mark_eV": -0.9}, "Sn 5s": {"electrons_per_atom": 1.4, "centre_eV": -7.26, "lower_mark_eV": -9.9, "upper_mark_eV": -1.8}, "Sn 5p": {"electrons_per_atom": 2.5, "centre_eV": -3.34, "lower_mark_eV": -7.5, "upper_mark_eV": -0.7}}, "states_at_the_fermi_level_per_eV_per_atom": 0.36, "mean_states_per_eV_per_atom_in_ranges_from_the_fermi_level": {"−1.5 to 0 eV": 0.41, "−0.3 to 0 eV": 0.35, "0 to 0.3 eV": 0.34, "0 to 1.5 eV": 0.34}, "shares_at_the_fermi_level_percent": {"Sn 5p": 54, "Sn 5s": 16, "Pd 4d": 14, "Al 3p": 7, "the rest": 8}, "states_at_the_fermi_level_per_eV_per_atom_of_its_element": {"Pd 4d": 0.18, "Al 3p": 0.19, "Sn 5s": 0.1, "Sn 5p": 0.34}}, "ground_state": {"method": "r²SCAN", "program": "our DFT code", "energy_above_hull_meV_per_atom": 100, "magnetic_order": "none"}, "notes_on_the_results": {"notes": ["Within 1.5 eV of the Fermi level the density of states, per eV and atom and averaged over about 0.1 eV, is highest (0.48) at −1.40 eV. Within 1.5 eV of the Fermi level it is lowest (0.31) at +0.40 eV."]}, "run_times": {"this_property": ["Our DFT code, r²SCAN single point with density of states (7 atoms, 9×9×9 k-mesh, 17×17×17 k-mesh for the density of states): 19 s on 16 vCPUs (AMD EPYC)."]}}